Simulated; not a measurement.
{"formula": "PtGa", "space_group": "Pnma", "property": "relaxed structure and formation energy", "method": {"name": "r²SCAN", "program": "our DFT code", "known_error": "On alloys and other crystals with few anions or none in our tests, it missed measured formation enthalpies by 0.05 eV per atom and volumes by 1.5% on average. Its competing phases and elements may have used any of our builds. Put on one zero, their energies agreed within 0.13 meV per atom in nine of ten, but about one magnetic run in fifty ended in another state."}, "notes": ["A learned potential took the relaxation's first steps, and DFT finished it. No distortion of lower symmetry was looked for, except any that an order of spins or orbitals brings, so the crystal may be unstable against one.", "The values with spin–orbit coupling rest on a further run, with no atom moved. All the others leave it out. In our tests on six compounds, our DFT code and VASP differed by 0.01 eV per atom on average in the coupling's effect on the formation energy.", "The hull is built from a list of measured and predicted phases of these elements, in the same method. Most of those were relaxed by a learned potential and then loosely by DFT, which in a few left the potential's cell as it was.", "In our tests the cohesive energies of 22 transition metals missed by 0.4 eV per atom on average, and a compound carries its elements' errors in proportion.", "The states at the Fermi level are averaged over about 0.1 eV.", "The formation energy is relative to fcc Pt and α-Ga."], "structure": {"cell": {"a": 5.498, "b": 3.762, "c": 6.457}, "sites": [["Pt", "4c", 0.0063, 0.25, 0.2303], ["Ga", "4c", 0.2197, 0.25, 0.5842]], "relaxed_in": "r²SCAN", "before_relaxation": {"source": "a calculated one from the Alexandria database", "space_group": "Pnma", "cell": {"a": 5.54, "b": 3.87, "c": 6.398}, "sites": [["Pt", "4c", 0.0086, 0.25, 0.2269], ["Ga", "4c", 0.2149, 0.25, 0.5911]]}}, "values": {"formation_energy_eV_per_atom": -0.709, "energy_above_hull_meV_per_atom": 0, "cohesive_energy_eV_per_atom": 4.97, "band_gap_eV": 0.0, "states_at_fermi_level_per_eV_per_atom": 0.25, "unenhanced_sommerfeld_coefficient_mJ_per_K2_per_mol_of_atoms": 0.59, "density_g_per_cm3": 13.17, "volume_Å3_per_atom": 16.69, "magnetic_order": "none", "formation_energy_with_spin_orbit_eV_per_atom": -0.675, "band_gap_with_spin_orbit_eV": 0.0, "states_at_fermi_level_with_spin_orbit_per_eV_per_atom": 0.26, "dimensions_of_bonding": 3, "is_polar": false, "nearest_neighbours_Å": {"Pt–Ga": 2.55}, "neighbours": {"Pt": "6 Ga (2 at 2.55, 2 at 2.57 and 2 at 2.59 Å) and 2 Pt at 2.76 Å", "Ga": "6 Pt (2 at 2.55, 2 at 2.57 and 2 at 2.59 Å) [distorted trigonal prism]"}, "shortest_distances_of_other_pairs_Å": {"Ga–Ga": 3.25}, "lowest_mixture_of_other_formulas": [{"formula": "Pt2Ga3", "space_group": "P-3m1", "share_of_atoms": 0.5, "formation_energy_eV_per_atom": -0.641, "structure_is_from": "the Materials Project"}, {"formula": "Pt3Ga2", "space_group": "P6_3/mmc", "share_of_atoms": 0.5, "formation_energy_eV_per_atom": -0.632, "structure_is_by_analogy": true}], "energy_above_that_mixture_meV_per_atom": -72}, "measured": ["Measured on GaPt (B20, P213): band gap 0 eV (a metal, no gap).", "Measured on PtGa (P213): formation enthalpy -114.6 kJ/mol (298 K, direct synthesis calorimetry).", "Measured on PtGa (P213): formation enthalpy -115 kJ/mol, or -0.594 eV per atom (give or take 0.024, by direct synthesis calorimetry)."], "notes_on_the_results": {"notes": ["Another structure of this formula, one from Alexandria in space group P6_3/mmc, lies 1 meV per atom above the crystal, which counts as a tie, and has nearly the same volume.", "Another structure of this formula, one from the Materials Project in space group P2_13, lies 33 meV per atom above the crystal.", "No lower state came from starting with parallel spins."]}, "run_times": {"relaxation_and_ground_state": ["The learned potential PET-MAD, first guess at the structure, which DFT may not use (8 atoms): 13 s on 4 vCPUs (AMD EPYC).", "Our DFT code, r²SCAN single point, 5 runs (8 atoms): from 7 s (72 k-points, spin-polarised) to 22 s (672 k-points) on 4 vCPUs, summing to 73 s.", "Our DFT code, r²SCAN relaxation (8 atoms, 280 k-points, 8 steps): 7 s on 16 vCPUs (AMD EPYC).", "Our DFT code, r²SCAN single point with band energies (8 atoms, 324 k-points, bands at 290 k-points): 7 s on 16 vCPUs (AMD EPYC).", "Our DFT code, r²SCAN single point with density of states (8 atoms, 192 k-points, 1,536-point k-mesh for the density of states): 10 s on 16 vCPUs (Intel Xeon).", "Our DFT code, r²SCAN+SOC single point with density of states (8 atoms, 192 k-points, 1,536-point k-mesh for the density of states): 46 s on 16 vCPUs (Intel Xeon).", "Together these used 24 vCPU-minutes."]}}